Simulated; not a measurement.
{"material": "amorphous Zr₃₆Ti₂₇Hf₂₂Y₁₅ oxide", "nominal_atomic_percent": {"Hf": 7.52, "O": 65.81, "Ti": 9.23, "Y": 5.13, "Zr": 12.31}, "how_its_cells_were_made": "The learned potential PET-MAD-S 1.6 cooled 6 melts of about 99 atoms (starting temperature 3900 to 4400 K) at 86 to 96 K/ps, with its pressure corrected to DFT's, to 45% of their starting temperature, and then to 300 K in a few ps. VASP, in r²SCAN+rVV10 without spin, then relaxed each glass's atoms and volume at 0 K. Springs kept the hot anions from pairing. So fast a quench leaves more disorder than a real glass has, and the composition may really crystallise or unmix.", "cell": "Number 4 of 6. One cell's values scatter about the glass's.", "atoms_in_the_cell": {"Hf": 8, "O": 64, "Ti": 9, "Y": 4, "Zr": 12}, "structure": {"method": "A learned potential's quench, last relaxed in r²SCAN+rVV10 by our DFT code.", "cubic_cell_side_angstrom": 10.648, "positions_angstrom": {"Hf": [[0.35, 7.16, 8.98], [5.19, 10.43, 3.94], [6.19, 2.71, 6.07], [9.84, 2.77, 6.18], [9.13, 6.62, 5.62], [3.13, 6.4, 7.34], [6.35, 10.23, 0.81], [9.84, 9.54, 0.02]], "O": [[8.77, 0.35, 9.84], [6.96, 1.32, 1.7], [5.0, 8.67, 8.06], [10.51, 6.23, 4.18], [7.47, 6.21, 4.4], [10.03, 2.14, 4.11], [6.53, 8.98, 3.01], [4.98, 6.7, 6.16], [3.48, 1.18, 7.86], [6.36, 1.46, 7.52], [3.37, 9.65, 10.1], [1.53, 9.9, 6.78], [7.98, 3.19, 5.33], [6.51, 3.76, 3.08], [3.04, 3.17, 2.09], [7.02, 5.54, 9.77], [9.8, 5.46, 9.31], [4.75, 1.7, 3.24], [4.18, 2.84, 5.66], [9.1, 3.09, 8.13], [1.11, 2.78, 7.0], [6.38, 6.25, 1.93], [8.03, 9.15, 1.08], [1.35, 3.8, 0.43], [3.38, 7.17, 0.61], [8.91, 8.6, 4.96], [9.66, 4.85, 6.44], [0.18, 9.46, 8.85], [3.49, 0.28, 5.01], [3.8, 3.67, 8.46], [5.86, 8.27, 10.62], [1.59, 5.58, 8.52], [10.32, 7.59, 7.04], [1.53, 8.03, 3.19], [10.06, 9.06, 2.3], [6.11, 0.19, 9.58], [1.34, 1.47, 9.47], [7.66, 6.71, 7.09], [6.6, 1.16, 4.74], [0.01, 1.96, 1.61], [9.06, 7.84, 9.82], [2.64, 4.85, 6.15], [3.87, 8.76, 3.69], [7.97, 9.49, 7.57], [8.63, 0.16, 3.29], [4.69, 10.28, 1.85], [4.49, 6.25, 8.87], [6.0, 2.89, 9.83], [3.56, 5.78, 3.21], [0.62, 7.65, 0.45], [0.97, 10.39, 0.86], [1.11, 5.58, 2.19], [2.38, 7.97, 8.53], [9.33, 0.87, 6.87], [2.1, 0.69, 2.84], [6.33, 4.21, 7.53], [3.91, 1.59, 10.63], [4.6, 4.64, 0.35], [2.34, 7.39, 5.7], [1.49, 3.71, 4.14], [5.94, 9.01, 5.42], [0.37, 10.11, 4.71], [8.92, 3.96, 2.49], [8.91, 6.69, 1.94]], "Ti": [[7.85, 0.44, 8.27], [0.12, 7.23, 2.19], [6.14, 7.99, 6.86], [8.34, 9.05, 3.22], [4.23, 8.03, 9.66], [7.6, 5.3, 2.85], [2.96, 2.99, 7.06], [4.94, 1.54, 9.09], [5.4, 4.61, 9.26]], "Y": [[5.27, 2.81, 1.41], [2.81, 9.09, 1.59], [5.3, 7.13, 3.95], [0.48, 3.71, 9.05]], "Zr": [[1.89, 5.79, 4.42], [1.96, 1.75, 0.69], [8.23, 4.95, 8.12], [0.07, 0.32, 2.89], [7.53, 7.15, 0.33], [2.98, 5.29, 1.27], [3.05, 2.16, 3.95], [7.9, 2.15, 3.43], [2.25, 9.28, 4.91], [2.09, 10.32, 8.64], [10.05, 9.62, 6.58], [0.22, 3.71, 2.52]]}}, "density": {"method": "The volume that VASP's r²SCAN+rVV10 gave after the learned potential's quench.", "known_error": "It was 4% from the measured density (root mean square) in 45 oxide glasses and dense films.", "g_per_cm3": 5.96}, "thermal_conductivity": {"method": "Calculated by the harmonic theory of Allen and Feldman, in r²SCAN+rVV10 without spin, by our plane-wave PAW DFT code. That relaxed the cell's atoms again at its volume, to 0.003 eV/Å, and found its force constants by perturbation theory, at 500 eV and Γ. They were interpolated to 4×4×4 wavevectors, with the long-ranged forces of the Born charges. A mode's diffusivity sums its couplings to the others by the heat flux, and we gave that sum's delta function a Gaussian's standard deviation of 1.2 meV, which is four spacings of the lower half of the modes. The modes have Bose–Einstein statistics, and the structure is frozen at every temperature. Anharmonicity, the long free paths of sound waves, any electrons' heat and a film's interfaces are left out.", "known_error": "It usually reads low, and it failed its check on films. For about 55 bulk oxide glasses at room temperature, it gave a median 0.8 of the measured value, and 0.65 to 1.1 for eight in ten. About a quarter of those were measured as diffusivities, which we multiplied by our own heat capacities. For 19 oxide and nitride films the median was 0.8 too, but that range was 0.5 to 1.6, and it predicted the changes between one laboratory's films no better than assuming none. In–Zn and In–Ga–Zn oxides read 0.45 to 0.75, and no oxide of Hf or Zr could be checked. Other temperatures are nearly unchecked, and the cold values can be much lower still, as Si₃N₄'s was at 100 K.", "at_300_k_w_per_m_k": 0.977, "along_x_y_and_z_at_300_k_w_per_m_k": [1.01, 0.945, 0.975], "by_temperature_w_per_m_k": {"100 K": 0.453, "150 K": 0.653, "200 K": 0.8, "250 K": 0.904, "300 K": 0.977, "400 K": 1.07, "500 K": 1.12, "600 K": 1.15}}, "dielectric_response": {"method": "Perturbation theory in r²SCAN+rVV10 by our DFT code, on a shifted 2×2×2 mesh, with the ions' part from the harmonic modes at Γ. One soft mode can dominate that part in a cell.", "known_error": "These weren't themselves checked against measurements. In 356 oxide cells both constants were a median 2% above those of a method in VASP, whose static constant erred by about 25% against measured oxides. That one was 1.6 to 1.8 times too high for five of nine films with much La or Zr, and only 0.4 to 0.6 of the four highest measured constants, those of Nb₂O₅, SrTa₂O₆, LaLuO₃ and a bismuth borate.", "electronic_dielectric_constant": 4.7, "static_dielectric_constant": 29.0, "mean_born_charges_e": {"Hf": 5.2, "O": -2.57, "Ti": 5.0, "Y": 3.87, "Zr": 5.18}}, "run_times": ["r²SCAN+rVV10 relaxation, perturbation theory with a field and Allen–Feldman sums in our DFT code (97 atoms): 572 s on 16 vCPUs (AMD EPYC)."]}